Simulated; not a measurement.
{"property": "capture of carriers at a defect's level", "host": "Hf₀.₅Zr₀.₅O₂ in hafnia's polar orthorhombic form, with Hf and Zr in alternate (001) planes", "formula": "HfZrO4", "space_group": "Pc", "defect": "Al on a site of Zr next to Sr on a site of Hf", "symbol": "Al_Zr–Sr_Hf", "level": "(0/-1)", "series": ["Capture at the levels of Al_Zr–Sr_Hf in Hf₀.₅Zr₀.₅O₂ in hafnia's polar orthorhombic form, with Hf and Zr in alternate (001) planes", "Capture at the (0/-1) level of Al_Zr in Hf₀.₅Zr₀.₅O₂ in hafnia's polar orthorhombic form, with Hf and Zr in alternate (001) planes, alone and with a neighbouring defect", "Capture at the (0/-1) level of Sr_Hf in Hf₀.₅Zr₀.₅O₂ in hafnia's polar orthorhombic form, with Hf and Zr in alternate (001) planes, alone and with a neighbouring defect"], "method": "Every value is calculated by DFT, and not measured, in our plane-wave PAW DFT code. Each is under its method's name: the screened hybrid HSE06; DD-r²SCAN, which is r²SCAN with a share of 1/ε∞ = 0.205 of unscreened exact exchange; the middle-range hybrid HISS; or plain r²SCAN, whose gap is too narrow. The cell has 144 sites, on r²SCAN's lattice, with one mean-value k-point and smooth cutoffs centred on 510 eV (HSE06 and HISS) and 540 eV (DD-r²SCAN and r²SCAN). Each charge's start came from a search of many sites, shapes and spins in r²SCAN and HSE06, on an earlier build. HSE06 relaxed those starts. To find two states that a downhill path joins, one charge's structure is then given the other charge and relaxed. Each method relaxed both states at those spins, and followed each along the line through the minima, with closed shells kept unpolarised. Lower electronic states were searched for at both minima's structures, and not at the other points. The points take a looser SCF tolerance than the default, which moved a test's energy by under 0.2 meV. Where the carrier leaves its orbital on the defect, the difference of the two curves is extended as a straight line. Levels have Kumagai and Oba's correction (Phys. Rev. B 89, 195205), and count from that method's own band edges. The ions beyond the cell are added, as a second vibration that a point charge displaces, to the relaxation energies, Huang–Rhys factors, light, barriers and cross-sections. Cross-sections follow Alkauskas, Yan and Van de Walle (Phys. Rev. B 90, 075202), on each method's anharmonic curves. All take HSE06's electron–phonon coupling with the bands within 26 meV of the edge, uncorrected for the cell's charge, and a point charge's Sommerfeld factor at HSE06's harmonic mean mass. That analysis is by our own code. There is no spin–orbit coupling, dispersion term, vibrational entropy or narrowing of the gap by vibrations.", "lab_check": {"result": "This kind missed most of the marks that were set before it was compared with measurements. Only its levels passed. The figures are HSE06's, mostly for Si, Ge and GaN, and no gate oxide or silicon nitride was checked.", "levels": "Passed in HSE06 and DD-r²SCAN, and missed in the other two. 55 of 57 were found, and missed by 0.13 eV on average (10% of the gap), and by up to 0.67. DD-r²SCAN's missed by 0.13, HISS's by 0.18 and r²SCAN's by 0.28. Differences within a host missed by 0.14 eV, which is 90% of their mean size, though those over 0.2 eV had the right sign in 93% of pairs. The only three in oxides (Ga₂O₃ and ZnO) were all about 0.4 eV too shallow (34 to 71% of their depth). HSE06's gaps of GaN and AlN are 8% too narrow, and the other hybrids' 5 to 16% too wide. Oxides' gaps may be further off.", "relaxation_energies": "Missed. 20 were too large by 0.17 eV on average (53% of the measured mean), as an offset and not a factor, and the other hybrids' were larger still. In GaN about 0.07 eV of that comes from how the measured ones are defined. Changes within a host were good to 28%, and those over 0.1 eV had the right sign in 96% of pairs. Ten phonon energies were 37% too low, largely as they leave out the ions beyond the cell.", "light": "Missed. All 16 energies were too low, by 0.45 eV on average (17%; DD-r²SCAN's missed by 12% and HISS's by 11%) and by up to 1.3 in ZnO, though changes over 0.2 eV within a host all had the right sign. Ten widths in GaN were within 11% on average, but their order was unreliable.", "cross_sections": "Missed badly. 30 of 44 got a value. The 16 that release under three times their relaxation energy were off by a median factor of 10, and by up to 10⁵. The other 14 were off by a median factor of about 6,000, and by up to 10¹⁰ or more, nearly all too low, as were all 7 at attractive centres.", "barriers": "Missed. The cross-sections' own had a value for only 11, which missed by 0.02 eV on average, or as much as their size. Of the 16 classical barriers on the curves, 8 were under 0.1 eV, and the rest were 0.12 to 2.3 eV. So a high barrier or a small cross-section here doesn't show that the real capture is slow."}, "known_error": "A random sample, of 69 levels of 25 defects, was repeated in HSE06 in a cell about twice as large, at one k-point. In gaps over 2 eV the levels moved by 0.3% of the gap on average, the relaxation energies by 1.5% of their mean and the barriers by 5% of theirs. In narrower gaps those were 1.3%, 7% and 27%, the last mostly in a few cases. Cross-sections typically moved under twofold, but at worst by over 10⁵ (in Ge). By the later, fuller set of those repeats, about one in nine distances between the minima, and one in seven Huang–Rhys factors, moved by 10% or more. Searching 26 crossings in all coordinates changed their barriers by about 20% of their mean, and lowered 5 by over 0.1 eV. In a small cell, VASP's HSE06 repeated 172 sums of the two relaxation energies to 0.3% of their mean in the wider gaps, and to 0.5% in the narrower. In one more it ended in another electronic state, and was 55% higher. A barrier that rests on an extended curve is rough. Searching 61 defects again, with three times the random moves, found a lower state at 7 of their 183 stable charges (4%).", "definitions": "Q is the mass-weighted distance along the straight line from the higher charge's minimum (x = 0) to the lower's (x = 1). A charge's relaxation energy is its energy at the other's structure above its own minimum. Its phonon energy is from the cell's curvature along Q about that minimum, and its Huang–Rhys factor counts the phonons in its relaxation. A barrier on the curves is the least classical energy at which the two states meet, with the carrier at its band's edge. Tunnelling or a crossing off the line can make a real activation energy far lower, and a repulsive centre's field adds to it. Marcus's is (released − λ)²/4λ, for the mean relaxation energy λ, where the two are within twofold. A capture is inverted if it releases more than the final charge's relaxation energy. Light's energies are vertical ones, between the level and that band's edge. They're given where they lie in the gap and both charges keep the carrier on the defect, and don't show that it glows. A width is at half height, for a Gaussian. It takes one vibration along the line for all those in the cell, and so is narrower than they would give wherever soft and stiff ones both take part. A cross-section is for direct capture by many phonons alone, into one final structure, and is the coefficient over √(3kT/m), with the density-of-states mass. It leaves out capture through excited or hydrogen-like states, other vibrations, Auger capture and light, so a real one can be far larger. The carrier is taken to be in its band, though many oxides trap holes by themselves. A host's atom between the sites, with an empty site beside it, has sometimes just swung aside by about 1 Å, with its bonds whole. A small v is a vacancy.", "notes_with_values_in_HSE06_unless_they_name_another_method": ["In this host HSE06 traps a hole with no defect, about 0.35 eV from its band's edge. So a defect binds one only by as much as its level is deeper than that.", "Some of these results are doubtful; see the notes after them."], "band_gap_eV": {"HSE06": 5.62, "DD-r²SCAN": 6.33, "HISS": 6.49, "r²SCAN": 4.47}, "level_above_valence_band_eV": {"HSE06": 1.28, "DD-r²SCAN": 1.6, "HISS": 1.73, "r²SCAN": 0.61}, "distance_between_the_minima_u½Å": {"HSE06": 3.33, "DD-r²SCAN": 3.36, "HISS": 3.39, "r²SCAN": 3.14}, "longest_move_of_an_atom_Å": {"HSE06": 0.22, "DD-r²SCAN": 0.23, "HISS": 0.22, "r²SCAN": 0.27}, "part_of_each_relaxation_energy_from_ions_beyond_the_cell_eV": 0.29, "states": [{"charge": 0, "net_spin_μB": 1, "structure_in_HSE06": "One O lies between the sites, with 1 O at 1.31 Å, 1 Al at 1.93 Å, 1 Zr at 2.79 Å, 1 Hf at 2.84 Å and 1 Sr at 2.87 Å. One Al lies 0.63 Å from a 7-fold site of Zr, with 5 O at 1.82 to 1.93 Å. One Sr lies 0.31 Å from a 7-fold site of Hf, with 8 O at 2.33 to 2.87 Å. A 3-fold site of O is empty, 1.47 Å from the O, 2.71 Å from the Al and 1.75 Å from the Sr.", "relaxation_is_a_rough_one_from_an_extended_curve_in": "HSE06, DD-r²SCAN and r²SCAN", "relaxation_energy_eV": {"HSE06": 1.28, "DD-r²SCAN": 1.34, "HISS": 1.51, "r²SCAN": 0.98}, "phonon_energy_meV": {"HSE06": 30, "DD-r²SCAN": 30, "HISS": 32, "r²SCAN": 25}, "Huang_Rhys_factor": {"HSE06": 37.0, "DD-r²SCAN": 38.0, "HISS": 41.0, "r²SCAN": 31.0}}, {"charge": -1, "net_spin_μB": 0, "structure_in_HSE06": "One O lies between the sites, with 1 O at 1.45 Å, 1 Al at 1.89 Å, 1 Hf at 2.50 Å, 1 Zr at 2.74 Å and 1 Sr at 2.75 Å. One Al lies 0.49 Å from a 7-fold site of Zr, with 5 O at 1.83 to 1.89 Å. One Sr lies 0.33 Å from a 7-fold site of Hf, with 8 O at 2.35 to 2.75 Å. A 3-fold site of O is empty, 1.31 Å from the O, 2.57 Å from the Al and 1.73 Å from the Sr.", "relaxation_energy_eV": {"HSE06": 1.52, "DD-r²SCAN": 1.58, "HISS": 1.7, "r²SCAN": 1.26}, "phonon_energy_meV": {"HSE06": 31, "DD-r²SCAN": 31, "HISS": 32, "r²SCAN": 30}, "Huang_Rhys_factor": {"HSE06": 44.0, "DD-r²SCAN": 45.0, "HISS": 47.0, "r²SCAN": 36.0}}], "electron_capture": {"reaction": "Al_Zr–Sr_Hf(0) + e⁻ → Al_Zr–Sr_Hf(-1)", "centre": "neutral", "energy_released_eV": {"HSE06": 4.33, "DD-r²SCAN": 4.73, "HISS": 4.76, "r²SCAN": 3.86}, "Marcus's_barrier_eV": {"HSE06": 1.54, "DD-r²SCAN": 1.83, "HISS": 1.56, "r²SCAN": 1.67}, "emitted_light_eV": {"HSE06": 2.81, "DD-r²SCAN": 3.15, "HISS": 3.07, "r²SCAN": 2.59}, "its_width_at_0_K_eV": {"HSE06": 0.59, "DD-r²SCAN": 0.6, "HISS": 0.62, "r²SCAN": 0.55}, "absorbed_light_that_frees_the_carrier_eV": {"HISS": 6.27}, "direct_multiphonon_cross_section_at_300_K_cm²": {"HSE06": "under 1e-24", "DD-r²SCAN": "under 1e-24", "HISS": "under 1e-24", "r²SCAN": "under 1e-24"}, "in_HSE06": {"coupling_eV_per_u½Å": 0.0084, "coupling_taken_at": "Al_Zr–Sr_Hf(0)", "Sommerfeld_factor_at_300_K": 1.0}}, "hole_capture": {"reaction": "Al_Zr–Sr_Hf(-1) + h⁺ → Al_Zr–Sr_Hf(0)", "centre": "attractive", "energy_released_eV": {"HSE06": 1.28, "DD-r²SCAN": 1.6, "HISS": 1.73, "r²SCAN": 0.61}, "barrier_rests_on_an_extended_curve_in": "HSE06, DD-r²SCAN, HISS and r²SCAN", "barrier_on_the_curves_eV": {"HSE06": 0.0, "DD-r²SCAN": 0.02, "HISS": 0.01, "r²SCAN": 0.04}, "Marcus's_barrier_eV": {"HSE06": 0.0, "DD-r²SCAN": 0.0, "HISS": 0.0, "r²SCAN": 0.06}, "emitted_light_eV": {"HISS": 0.22}, "absorbed_light_that_frees_the_carrier_eV": {"HSE06": 2.81, "DD-r²SCAN": 3.18, "HISS": 3.43, "r²SCAN": 1.87}, "doubts_on_the_cross_section": "The coupling along the line is very weak, as it is where symmetry forbids it, so other vibrations, or a band just past the edge, may carry the capture. An attractive centre often captures much faster through its hydrogen-like states.", "direct_multiphonon_cross_section_at_300_K_cm²": {"HSE06": 2.5e-15, "DD-r²SCAN": 1.7e-15, "HISS": 2e-15, "r²SCAN": 5.5e-16}, "its_range_among_the_hybrids_in_decades": 0.2, "in_HSE06": {"coupling_eV_per_u½Å": 0.0028, "coupling_taken_at": "Al_Zr–Sr_Hf(0)", "Sommerfeld_factor_at_300_K": 9.0, "coefficient_at_300_K_cm³_per_s": 1.8e-08, "cross_section_cm²": {"150 K": 5.7e-15, "450 K": 1.4e-15}, "its_activation_energy_near_300_K_eV": -0.03}}, "agreement_between_methods": {"the_level_lies": {"in the gap's lower half": "HSE06, DD-r²SCAN, HISS and r²SCAN"}, "the_lower_barrier_on_the_curves_is": {"the hole's": "HSE06, DD-r²SCAN, HISS and r²SCAN"}, "the_electron's_capture_is": {"inverted": "HSE06, DD-r²SCAN, HISS and r²SCAN"}, "the_hole's_capture_is": {"inverted": "HSE06, DD-r²SCAN and HISS", "not inverted": "r²SCAN"}, "range_of_λ_among_the_hybrids_as_percent_of_its_mean": 14}, "atoms_in_HSE06": {"orbital_that_takes_the_carrier": "By Löwdin's projections at x = 0.5 and one k-point, which can make like atoms differ, it has 41% on O1 (mostly p), 28% on O2 (mostly p), 10% on O10 (mostly p) and 7% on O3 (mostly p), and 2% on the half of the atoms that is furthest from the defect.", "bonds_and_near_distances_that_change_most_Å_from_0_to_-1": ["O1–Hf1 2.841 → 2.504", "O1–O2 1.309 → 1.448", "O1–Sr1 2.869 → 2.754", "Zr1–O2 2.156 → 2.069", "Hf3–O10 2.206 → 2.125", "Hf2–O2 2.397 → 2.316"], "columns": "atom | place at x = 0, in Å from the defect's middle | move to x = 1, in Å | moments at x = 0 and 1, in μB | Bader charges likewise", "nearest_atoms": ["Al1 | 0.71 1.23 -1.46 | -0.10 -0.07 0.09 | 0.00 0.00 | 2.58 2.58", "Sr1 | 0.35 -1.44 1.41 | -0.01 0.01 -0.03 | 0.00 0.00 | 1.62 1.61", "O1 | -0.73 0.20 -0.68 | -0.06 0.05 0.20 | 0.48 0.00 | -0.46 -0.82", "O2 | -1.60 -0.04 -1.62 | -0.02 0.00 0.00 | 0.33 0.00 | -0.50 -0.76", "O3 | 1.15 -0.46 -1.96 | 0.00 -0.03 -0.01 | 0.06 0.00 | -1.47 -1.50", "O4 | 1.96 2.10 -2.44 | -0.06 -0.04 0.04 | 0.00 0.00 | -1.48 -1.47", "O5 | 1.45 1.98 0.03 | -0.02 -0.01 0.04 | 0.00 0.00 | -1.52 -1.51", "O6 | -0.61 2.18 -2.36 | -0.04 0.02 0.04 | 0.00 0.00 | -1.50 -1.50", "O7 | -0.95 -2.78 2.81 | 0.00 -0.01 -0.01 | 0.00 0.00 | -1.36 -1.36", "O8 | 2.37 -0.54 0.56 | 0.00 0.00 0.00 | 0.00 0.00 | -1.36 -1.36", "Hf1 | -2.27 1.12 1.52 | 0.09 0.01 -0.11 | 0.00 0.00 | 2.73 2.75", "O9 | 1.14 -0.60 3.53 | 0.01 -0.01 -0.01 | 0.00 0.00 | -1.34 -1.34", "O10 | -1.16 2.36 0.32 | 0.00 0.22 0.03 | 0.06 0.00 | -1.33 -1.34", "O11 | -1.18 -2.84 0.13 | 0.00 -0.01 -0.01 | 0.00 0.00 | -1.37 -1.37", "Zr1 | -2.54 -1.89 -1.04 | 0.05 0.07 -0.01 | 0.01 0.00 | 2.71 2.72", "Hf2 | -2.04 1.12 -3.68 | 0.01 -0.04 0.07 | 0.00 0.00 | 2.77 2.77", "Hf3 | 0.50 3.33 1.40 | 0.00 0.04 0.01 | 0.00 0.00 | 2.79 2.78", "O12 | -3.01 4.42 0.73 | -0.03 0.05 -0.03 | 0.00 0.00 | -1.37 -1.38"]}, "curves_in_HSE06": {"columns": "x | Q in u½Å | the cell's energy in eV above its own minimum, of Al_Zr–Sr_Hf(0) | of Al_Zr–Sr_Hf(-1). Brackets mark a point that the curve leaves out, as one charge's electrons are changing their state there or before it, and a dash one that wasn't obtained.", "points": ["-1.05 | -3.50 | 1.403 | 5.097", "-0.70 | -2.33 | 0.608 | 3.531", "-0.35 | -1.18 | 0.153 | 2.259", "0.00 | 0.00 | 0.000 | 1.236", "0.25 | 0.83 | 0.072 | 0.697", "0.50 | 1.66 | 0.273 | 0.311", "0.75 | 2.50 | 0.576 | 0.078", "1.00 | 3.33 | (0.928) | 0.000", "1.34 | 4.45 | (1.320) | 0.142", "1.69 | 5.62 | – | 0.606", "2.04 | 6.79 | – | 1.409", "2.40 | 7.99 | – | 2.608"]}, "host_crystal": {"primitive_cell_Å": ["0.0000 5.0511 0.0000", "-0.0077 0.0000 5.0781", "5.2654 0.0000 -0.0080"], "supercell_matrix": [[-2, 1, -1], [1, -2, -1], [-1, -2, 1]], "nearest_image_Å": 12.5, "means_over_directions_in_r²SCAN": {"optical_permittivity": 4.88, "static_permittivity": 23.6, "mean_longitudinal_optical_phonon_meV": 83}, "masses_of_one_band_and_valley_in_HSE06": {"electron": {"density_of_states": 1.8, "harmonic_mean": 1.8}, "hole": {"density_of_states": 2.5, "harmonic_mean": 1.7}}}, "notes_on_the_results": {"notes_with_values_in_HSE06_unless_they_name_another_method": ["The search for starts, in HSE06 or r²SCAN, met a state a little under its own lowest Al_Zr–Sr_Hf(0), at this charge or another, in which the host had rearranged further or another defect had formed. That state wasn't taken as a start."]}, "run_times": ["HSE06 relaxation and search for lower electronic states in our DFT code, 3 runs (144 atoms): 27 to 39 s each on one H100.", "HSE06 in our DFT code: both charges' relaxations, the points of both curves, and the searches for lower electronic states (144 atoms): 195 s on one H100.", "HSE06 relaxation of the perfect supercell, and band edges in the primitive cell, in our DFT code (144 atoms): 24 s on one H200.", "HSE06 electron–phonon couplings with the band edges in our DFT code (144 atoms): 157 s on one H100.", "DD-r²SCAN in our DFT code: both charges' relaxations, the points of both curves, and the searches for lower electronic states (144 atoms): 243 s on one H100.", "DD-r²SCAN relaxation of the perfect supercell, and band edges in the primitive cell, in our DFT code (144 atoms): 24 s on one H200.", "HISS in our DFT code: both charges' relaxations, the points of both curves, and the searches for lower electronic states (144 atoms): 286 s on one H100.", "HISS relaxation of the perfect supercell, and band edges in the primitive cell, in our DFT code (144 atoms): 34 s on one H200.", "r²SCAN in our DFT code: both charges' relaxations, the points of both curves, and the searches for lower electronic states (144 atoms): 813 s on 32 vCPUs (Intel Xeon 6975P-C).", "r²SCAN relaxation of the perfect supercell, and band edges in the primitive cell, in our DFT code (144 atoms): 17 s on 32 vCPUs (AMD EPYC)."]}